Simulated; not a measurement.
{"formula": "Al2S3", "space_group": "R-3c", "property": "Seebeck coefficient against doping and temperature", "of": {"carriers": "electrons"}, "method": {"name": "Boltzmann equation at a constant relaxation time, on r²SCAN's bands with spin–orbit coupling", "program": "The DFT code and BoltzTraP2 26.3.1", "known_error": "In our only tests with gaps over 1 eV in r²SCAN, on three oxides and TiCoSb, whose gaps reach 2.2 eV, it fell short of all 14 measured coefficients, typically by a third."}, "notes": ["BoltzTraP2 interpolated the bands from 251 k-points that symmetry leaves distinct, and misses further points near the edges by about 2 meV.", "Each mass is that of one parabolic band with as many electrons and the same conductivity or Seebeck coefficient.", "The values without an axis are for grains of all orientations side by side.", "While one sign of carrier conducts, the coefficient depends on how the relaxation time changes with energy, and not on its length. The second set of values has scattering in proportion to the density of states, which in doped crystals missed measurements by more, nearly always falling short, and sometimes had the wrong sign.", "Doping only moves the Fermi level in the static crystal's bands, which is crude at 10²¹ per cm³. Phonon drag and polarons are left out, and whether the crystal can be so doped or so heated isn't calculated.", "The remaining notes are on the crystal's structure and ground state.", "A real form can lie above another if it is made at high pressure or temperature. DFT can also misrank two forms, as r²SCAN puts rutile above anatase, and hcp Co above bcc.", "The gap in r²SCAN is typically 20 to 30% too narrow, by our tests."], "caution": "The crystal's structure or ground state is in some doubt; see the notes after the results.", "structure": {"cell": {"a": 6.04, "c": 16.372}, "sites": [["Al", "12c", 0, 0, 0.1514], ["S", "18e", 0.3066, 0, 0.25]], "relaxed_in": "r²SCAN", "starting_structure": "a calculated one from the Materials Project"}, "values": {"net_doping_per_cm3": [1e+18, 1e+19, 1e+20, 1e+21], "seebeck_coefficient_microvolt_per_K": {"300 K": [-461, -266, -100, -30], "600 K": [-551, -354, -169, -68], "900 K": [-609, -411, -222, -99]}, "seebeck_coefficient_with_scattering_by_density_of_states_microvolt_per_K": {"300 K": [-411, -220, -69, 9], "600 K": [-500, -304, -124, 6], "900 K": [-550, -352, -163, -8]}, "seebeck_coefficient_by_axis_microvolt_per_K": {"a": {"300 K": [-461, -266, -101, -31], "600 K": [-552, -356, -171, -67], "900 K": [-612, -414, -225, -97]}, "c": {"300 K": [-460, -266, -99, -29], "600 K": [-548, -351, -165, -70], "900 K": [-604, -407, -217, -103]}}, "conductivity_over_relaxation_time_1e18_per_ohm_m_s": {"300 K": [0.058, 0.57, 5.6, 43], "600 K": [0.055, 0.55, 5.4, 43], "900 K": [0.052, 0.52, 5.1, 40]}, "conductivity_over_relaxation_time_by_axis_1e18_per_ohm_m_s": {"a": {"300 K": [0.05, 0.5, 4.9, 41], "600 K": [0.049, 0.49, 4.8, 40], "900 K": [0.047, 0.47, 4.6, 37]}, "c": {"300 K": [0.072, 0.72, 7.0, 47], "600 K": [0.069, 0.69, 6.6, 48], "900 K": [0.064, 0.64, 6.2, 46]}}, "fermi_level_above_the_conduction_band_bottom_eV": {"300 K": [-0.07, -0.01, 0.09, 0.41], "600 K": [-0.2, -0.08, 0.07, 0.39], "900 K": [-0.35, -0.17, 0.03, 0.35]}, "conductivity_mass_in_electron_masses": {"300 K": [0.49, 0.49, 0.5, 0.65], "600 K": [0.51, 0.51, 0.52, 0.66], "900 K": [0.54, 0.54, 0.55, 0.7]}, "seebeck_mass_in_electron_masses": {"300 K": [0.77, 0.78, 0.78, 1.0], "600 K": [0.78, 0.78, 0.78, 1.2], "900 K": [0.81, 0.82, 0.83, 1.2]}, "highest_power_factor_over_relaxation_time_1e10_W_per_m_K2_s": {"300 K": 5.8, "600 K": 20, "900 K": 40}, "doping_at_that_power_factor_per_cm3": {"300 K": 6e+19, "600 K": 1e+21, "900 K": 1e+21}, "seebeck_coefficient_at_that_power_factor_microvolt_per_K": {"300 K": -133, "600 K": -68, "900 K": -99}, "with_a_coefficient_of_at_least_100_microvolt_per_K": {"highest_power_factor_over_relaxation_time_1e10_W_per_m_K2_s": {"600 K": 16, "900 K": 39}, "doping_at_that_power_factor_per_cm3": {"600 K": 2e+20, "900 K": 9e+20}, "seebeck_coefficient_at_that_power_factor_microvolt_per_K": {"600 K": -137, "900 K": -101}}, "gap_of_these_bands_eV": 2.88}, "ground_state": {"method": "r²SCAN", "program": "dft", "energy_above_hull_meV_per_atom": 38, "magnetic_order": "none"}, "notes_on_the_results": {"notes": ["The bands have a gap of 2.88 eV, against a gap of 2.88 eV without spin–orbit coupling.", "Within 0.3 eV of their bottom, the conduction bands have minima at a point near k = (0, 0, 1.08) (2 valleys). Here k is in the reciprocal axes of the conventional cell. Valleys with a barrier of under 15 meV between them count as one.", "The highest power factor is sought among the dopings of 10¹⁷ to 10²¹ per cm³ that give the coefficient the carriers' own sign, and leave the Fermi level within 0.5 eV of the gap. At 600 and 900 K it is still rising at one of those limits. At 600 and 900 K its coefficient is under 100 μV/K in size, so the carriers' own conduction of heat would leave a poor thermoelectric.", "The remaining notes are on the crystal's structure and ground state.", "The crystal lies 38 meV per atom above another structure of this formula, one from the Materials Project in space group I4_1/amd."]}, "run_times": {"this_property": ["r²SCAN+SOC single point with band energies, 4 runs (10 atoms, 4×4×4 k-mesh): from 5 s (bands at 10 k-points) to 15 s (bands at 131 k-points) on 16 vCPUs (AMD EPYC), summing to 39 s.", "BoltzTraP2, band interpolation and Boltzmann transport (10 atoms, 11 bands, 251 irreducible k-points): 13 s on 4 vCPUs (Intel Xeon).", "BoltzTraP2, band interpolation and search for valleys (10 atoms, 11 bands, 251 irreducible k-points): 10 s on 4 vCPUs (Intel Xeon).", "Together these used 12 vCPU-minutes."]}}